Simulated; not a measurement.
{"formula": "Mg2Pd5GaSi2", "space_group": "P4/mbm", "property": "electric field gradients and quadrupole couplings", "method": {"name": "r²SCAN", "program": "our DFT code", "known_error": "In our tests on 74 crystals, 83 quadrupole couplings of various elements lay typically 10% from the measured ones, and within 25% four times in five, though small ones can be far off."}, "notes": ["The gradients are for atoms at rest. Vzz is the tensor's principal value of largest size. A coupling is the size of eQVzz/h, for the isotope's tabulated quadrupole moment Q (Stone, IAEA, INDC(NDS)-0833, 2021). A site's number counts its element's sites in the structure's order."], "caution": "Some of these results are doubtful; see the notes after them.", "structure": {"cell": {"a": 9.615, "c": 3.364}, "sites": [["Mg", "4g", 0.1705, 0.6705, 0], ["Pd", "2c", 0, 0.5, 0.5], ["Pd", "8j", 0.072, 0.2024, 0.5], ["Ga", "2a", 0, 0, 0], ["Si", "4g", 0.3703, 0.8703, 0]], "relaxed_in": "r²SCAN", "starting_structure": "a calculated one from the Alexandria database"}, "values": {"sites": {"Mg": {"Vzz_1e21_V_per_m2": -0.87, "asymmetry": 0.94, "isotope": "25Mg", "quadrupole_coupling_size_MHz": 4.19, "highest_NQR_line_MHz": 1.12}, "Pd1": {"Vzz_1e21_V_per_m2": 3.07, "asymmetry": 0.23, "isotope": "105Pd", "quadrupole_coupling_size_MHz": 48.9, "highest_NQR_line_MHz": 14.5}, "Pd2": {"Vzz_1e21_V_per_m2": 4.22, "asymmetry": 0.58, "isotope": "105Pd", "quadrupole_coupling_size_MHz": 67.3, "highest_NQR_line_MHz": 19.1}, "Ga": {"Vzz_1e21_V_per_m2": -0.95, "asymmetry": 0.0, "Vzz_axis": "along c", "isotope": "69Ga", "quadrupole_coupling_size_MHz": 3.94, "highest_NQR_line_MHz": 1.97}, "Si": {"Vzz_1e21_V_per_m2": -1.07, "asymmetry": 0.07}}}, "ground_state": {"method": "r²SCAN", "program": "our DFT code", "energy_above_hull_meV_per_atom": 69, "magnetic_order": "none"}, "notes_on_the_results": {"notes": ["At Ga, a coarser mesh of k-points changes the gradient by 10%.", "By Löwdin's projections, Ga's p orbital along the axis of Vzz holds 0.79 electrons, and the two across it 0.85 each on average. These counts move charge from anions to cations, so they compare only between sites with like neighbours, and to about 0.03 electron. In our tests an imbalance of under 0.2 electron followed the gradient poorly.", "The gradient at Pd1 and Pd2 is what is left of large parts that cancel. In our repeats of gradients over 0.3 × 10²¹ V/m² that passed our other checks, our DFT code's and VASP's sizes differed by over a quarter at 3 of 36 sites of Pd and 12 of 55 of Pt.", "At Mg, Pd1, Pd2 and Si, a coarser mesh of k-points may change the gradient by up to a quarter, or by 0.04 × 10²¹ V/m² where it is small.", "Where the asymmetry is near 1, Vzz's sign and axis say little."]}, "run_times": {"this_property": ["Our DFT code, r²SCAN single point with electric field gradients, 2 runs (20 atoms): 19 s (288 k-points) and 28 s (600 k-points) on 16 vCPUs (Intel Xeon).", "Our DFT code, r²SCAN single point (20 atoms, 288 k-points): 25 s on 16 vCPUs (Intel Xeon).", "Together these used 19 vCPU-minutes."]}}